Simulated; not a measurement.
{"formula": "Dy2CoGe2", "space_group": "C2/m", "property": "surface energy and work function", "of": {"face": "(2 0 -1)", "termination": "Dy, with DyGe at 0.30 Å beneath it as cut"}, "method": {"name": "r²SCAN on a slab", "program": "our DFT code", "known_error": "In our r²SCAN tests on four faces of Fe and Ni, work functions were 0.25 to 1.0 eV too low, and Fe's mean surface energy matched measurement; other magnets' are untested."}, "notes": ["The slab was started in the crystal's magnetic order, and no other was tried at the face.", "The surface stress is rough: in our test on one face of a metal, it went from 0.8 to 1.9 N/m with the mesh and the thickness.", "The moments are sizes, for each element's outermost atoms, however deep those lie. Each is within a sphere whose radius is about 0.4 of its atom's shortest bond, so a change in that bond at the face changes the value by that alone.", "The cut breaks 18.6 Dy–Dy (3.46 to 3.71 Å), 16.0 Dy–Ge (3.07 to 3.13 Å), 5.3 Dy–Co (3.10 Å) and 2.7 Ge–Ge (2.82 Å) bonds per nm², for the two new faces together.", "The slab is bare and stoichiometric. A learned potential (PET-OMat) chose its cut and starting positions, from which r²SCAN relaxed it. A reconstruction may have been missed, and no other thickness was tried.", "The remaining notes are on the crystal's structure and ground state.", "Dy is calculated as trivalent, with its 4f electrons held in the core, so their moment and levels are left out. Its PAW file is pslibrary's, regenerated with an added f projector that was set by agreement with VASP.", "r²SCAN puts the magnetic metals Cr, Fe and Co too low in energy beside many of their compounds, so one that has been made can seem unstable, most of all where that element is among its competing phases.", "r²SCAN can give a metal moments that are too large, or that the real one lacks, and can choose the wrong order."], "caution": "Some of these results are doubtful; see the notes after them.", "structure": {"cell": {"a": 10.437, "b": 4.215, "c": 10.16, "beta": 118.66}, "sites": [["Dy", "4i", 0.0059, 0, 0.3329], ["Dy", "4i", 0.1852, 0, 0.1067], ["Co", "4i", 0.273, 0, 0.6312], ["Ge", "4i", 0.3464, 0, 0.4308], ["Ge", "4i", 0.4877, 0, 0.1263]], "relaxed_in": "r²SCAN", "starting_structure": "a calculated one from the Materials Project", "slab": {"atoms": 20, "thickness_A": 10.4, "surface_cell": {"a": 4.22, "b": 9.17, "gamma": 103.3}}}, "values": {"surface_energy_J_per_m2": 0.98, "work_function_eV": 2.84, "tensile_surface_stress_averaged_over_directions_N_per_m": 1.2, "outer_atoms_move_out_from_slab_middle_A": {"Dy": -0.14}, "moment_within_spheres_of_topmost_atoms_μB": {"Co": 1.35}, "their_moment_within_spheres_in_the_crystal_μB": {"Co": 1.22}}, "ground_state": {"method": "r²SCAN", "program": "our DFT code", "energy_above_hull_meV_per_atom": 10, "magnetic_order_without_4f_moments": "antiferromagnetic"}, "notes_on_the_results": {"notes": ["The final run, on a finer mesh than the relaxation's, leaves forces of up to 0.12 eV/Å, so the moves are rough."]}, "run_times": {"this_property": ["The learned potential PET-OMat, first guess at the structure, which DFT may not use (20 atoms): 9 s on 4 vCPUs (AMD EPYC).", "The learned potential PET-OMat, screening and relaxations of candidate slabs, 5 runs: from 9 s (at most 96 atoms) to 4.2 min (at most 96 atoms, 12 faces) on 16 vCPUs, summing to 6.8 min.", "Our DFT code, r²SCAN relaxation in a fixed cell, 3 runs (spin-polarised, cell with vacuum): from 5.5 min (40 atoms, 36 k-points, 7 steps) to 18 min (100 atoms, 12 k-points, 9 steps) on 16 vCPUs (Intel Xeon), summing to 34 min.", "Our DFT code, r²SCAN single point, 6 runs (spin-polarised): from 6.2 min (20 atoms, 78 k-points, cell with vacuum) to 33 min (20 atoms, 744 k-points) on 16 vCPUs (Intel Xeon), summing to 80 min.", "Together these used 32 vCPU-hours.", "These runs were for 3 cuts of its faces together."]}}